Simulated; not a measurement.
{"material": "CaAl₂ on 6H-SiC(0001)", "family": "contacts to silicon carbide", "design": {"semiconductor": "6H-SiC", "face": "(0001)", "contact": "CaAl2"}, "name": "CaAl₂ on 6H-SiC(0001)", "semiconductor": "6H-SiC", "semiconductor_face": "(0001)", "contact": "CaAl2", "contact_structure": "relaxed from COD 1010450", "contact_space_group": "Fd-3m", "spin": "none, so any magnetic order is left out", "terminating_element": null, "segregated_element": null, "method": "Periodic cells of alternating semiconductor and contact, each with two interfaces and its own orientation of the contact, which takes the strain. The learned potential PET-MAD chose each cell's endings and arrangement. Our DFT code then relaxed all but the semiconductor's middle in r²SCAN (PAW, 480 eV). A barrier joins r²SCAN's Fermi level to the bulk's HSE06 band edges through the electrostatic potential in that middle, with spin–orbit coupling in the valence edge. It is the named face's, and the interface energy is the mean of that face's and the opposite one's. The interface energy is against the bulk semiconductor and the strained contact, whose strain energy is the learned potential's, at the chemical potentials given, which are in the middle of any range that is left free, and against the pure element for any added atoms. That with no reservoir has each cell at the potentials that favour it least, of those that the two crystals allow. A relaxation has settled once its forces are under 0.12 eV/Å and the next step promises under 0.03 eV, or once they are under 0.35 eV/Å and two steps have gained under 0.03 eV.", "check_against_measurements": {"summary": "This method failed its comparison with measurements on such contacts. Against 8 published barriers of cleanly laid or reacted contacts on bare 6H-SiC, it was 0.39 eV off (root mean square), and 0.18 eV too high on average. Seven more, on oxygen-covered 3C-SiC, were 0.71 eV too low. Over all 15, the difference between two contacts was 0.51 eV off, which is worse than the 0.41 eV of predicting none, and had the right sign in only 12 of 23 pairs that differ by 0.2 eV or more. Most compounds, and interface energies, are unchecked. The calculated gaps are 0.11 to 0.14 eV under the measured ones in Hara's thesis (Kyoto University). So these values are this method's, and aren't known to be a real contact's.", "properties": {}}, "notes": ["with one cell, the barrier is that of the arrangement found, and another search could give a different one", "on this polar face the barrier is rough, as the potential's slope in the semiconductor's middle is followed in a straight line to the face", "every interface is clean and at 0 K; the search lets the outer 3 to 4 Å of each crystal mix, which for a reactive metal can take up most or all of the contact, as that may be only 11 Å thick", "the search is short and can miss the lowest arrangement, and the barriers have no image lowering or band bending", "the k-mesh is shifted to leave out the zone's centre, so states at a band's very edge aren't sampled; a negative barrier means that the Fermi level lies in the band, and its size is rough", "VASP supplied the band edges' small steps from the k-mesh to the true extrema, and the spin–orbit shift", "the search could add or remove outer atoms, so the element that meets the contact needn't be the one that usually ends this face"], "electron_barrier_eV": 1.05, "hole_barrier_eV": 1.86, "hse06_band_gap_eV": 2.91, "interface_energy_J_per_m2": 1.41, "interface_energy_with_no_reservoir_J_per_m2": 1.5, "values_are": "means over the cells", "cells_without_a_result": 0, "barrier_standard_error_eV": 0.27, "barrier_standard_error_is": "from the 0.27 eV by which such a contact's cells usually scatter", "chemical_potentials_against_the_elements_eV": {"Si": -0.36, "C": -0.36, "Ca": -0.55, "Al": -0.27}, "cells": [{"contact_face": "(111)", "contact_strains_percent": [-5.6, -5.6], "area_angstrom2": 24.6, "formula": "C27Al13Ca6Si27", "electron_barrier_eV": 1.05, "hole_barrier_eV": 1.86, "interface_energy_J_per_m2": 1.41, "rough_electron_barrier_at_the_opposite_face_eV": 1.21, "k_mesh": [6, 6, 1], "largest_force_eV_per_angstrom": 0.081, "relaxation_settled": true, "thickest_mixed_layer_angstrom": 0.0, "contact_atoms": 19, "contact_atoms_over_3.6_angstrom_from_the_semiconductors": 15, "structure_from_the_learned_potential": {"lattice_angstrom": [[0.0, 5.329, 0.0], [-4.615, -2.664, 0.0], [1.543, 2.647, 38.796]], "species": ["Al", "Al", "Al", "Ca", "Al", "C", "C", "C", "Si", "Si", "Si", "C", "C", "C", "Si", "Si", "Si", "C", "C", "C", "Si", "Si", "Si", "C", "C", "C", "Si", "Si", "Si", "C", "C", "C", "Si", "Si", "Si", "C", "C", "C", "Si", "Si", "Si", "C", "C", "C", "Si", "Si", "Si", "C", "C", "C", "Si", "Si", "Si", "C", "C", "C", "Si", "Si", "Si", "Al", "Ca", "Al", "Al", "Al", "Ca", "Al", "Ca", "Al", "Al", "Al", "Ca", "Al", "Ca"], "cartesian_positions_angstrom": [[-0.788, 4.003, -14.318], [-3.082, 2.672, -14.312], [-0.781, 1.356, -14.312], [-3.078, 0.004, -12.367], [-1.536, 2.666, -11.699], [-0.044, 3.501, -10.407], [-3.013, 3.54, -10.409], [-1.561, 0.949, -10.405], [-3.131, 1.768, -9.765], [-1.52, -0.84, -9.764], [-4.583, -0.932, -9.765], [-4.602, -0.902, -7.872], [-3.096, 1.771, -7.872], [-1.535, -0.871, -7.872], [-1.539, 2.663, -7.261], [-3.077, -0.001, -7.233], [-4.616, 2.664, -7.221], [-3.078, -0.0, -5.342], [-0.002, -0.001, -5.335], [-1.54, 2.664, -5.359], [-0.002, 1.777, -4.72], [-1.54, 4.438, -4.72], [-3.076, 1.776, -4.72], [0.0, 1.776, -2.831], [-1.538, 4.441, -2.831], [-3.077, 1.776, -2.831], [-1.538, 0.888, -2.204], [-3.077, -1.776, -2.204], [0.0, 3.553, -2.204], [-1.538, 0.888, -0.317], [-3.077, -1.776, -0.317], [0.0, 3.553, -0.317], [-3.077, 0.0, 0.314], [0.0, 0.0, 0.314], [-1.538, 2.664, 0.314], [-3.077, 0.0, 2.206], [0.0, 0.0, 2.206], [-1.538, 2.664, 2.206], [-1.538, 0.888, 2.831], [-3.077, -1.776, 2.831], [0.0, 3.553, 2.831], [-1.535, 0.887, 4.723], [-3.079, -1.778, 4.723], [0.0, 3.556, 4.723], [0.0, 1.783, 5.345], [-1.544, 4.438, 5.345], [-3.071, 1.773, 5.345], [-1.549, 4.438, 7.242], [-4.614, -0.875, 7.243], [-3.067, 1.772, 7.243], [-4.615, 2.666, 7.819], [-1.538, 2.667, 7.883], [-3.077, 0.002, 7.887], [-0.004, 5.331, 9.669], [-1.539, 2.666, 9.82], [-3.079, 0.002, 9.834], [-3.12, 1.809, 10.41], [-1.494, 4.463, 10.411], [-0.007, 1.727, 10.412], [-4.616, 2.666, 12.399], [-3.077, -0.004, 12.99], [-0.771, 3.986, 14.939], [-0.774, 1.323, 14.942], [-3.082, 2.659, 14.936], [-3.08, -0.008, 16.668], [-1.542, 2.658, 17.322], [-4.617, 2.656, 17.951], [-4.617, -0.006, 19.711], [-2.311, 3.99, 19.714], [-2.31, 1.323, 19.716], [-4.618, 2.656, 21.48], [-3.08, -0.006, 22.106], [-1.541, 2.658, 22.762]]}, "structure_relaxed_in_r2scan": {"lattice_angstrom": [[0.0, 5.329, 0.0], [-4.615, -2.664, 0.0], [1.536, 2.653, 38.756]], "species": ["Al", "Al", "Al", "Ca", "Al", "C", "C", "C", "Si", "Si", "Si", "C", "C", "C", "Si", "Si", "Si", "C", "C", "C", "Si", "Si", "Si", "C", "C", "C", "Si", "Si", "Si", "C", "C", "C", "Si", "Si", "Si", "C", "C", "C", "Si", "Si", "Si", "C", "C", "C", "Si", "Si", "Si", "C", "C", "C", "Si", "Si", "Si", "C", "C", "C", "Si", "Si", "Si", "Al", "Ca", "Al", "Al", "Al", "Ca", "Al", "Ca", "Al", "Al", "Al", "Ca", "Al", "Ca"], "cartesian_positions_angstrom": [[-0.772, 4.003, -14.291], [-3.062, 2.675, -14.274], [-0.76, 1.354, -14.277], [-3.079, 0.001, -12.324], [-1.545, 2.66, -11.72], [-0.047, 3.505, -10.416], [-3.017, 3.54, -10.413], [-1.563, 0.948, -10.413], [-3.128, 1.771, -9.764], [-1.522, -0.845, -9.764], [-4.59, -0.928, -9.765], [-4.604, -0.903, -7.871], [-3.098, 1.772, -7.871], [-1.535, -0.87, -7.87], [-1.54, 2.664, -7.264], [-3.079, 0.0, -7.237], [-4.617, 2.664, -7.223], [-3.078, 0.0, -5.343], [-0.001, 0.0, -5.335], [-1.539, 2.664, -5.358], [-0.002, 1.777, -4.721], [-1.54, 4.439, -4.721], [-3.076, 1.777, -4.721], [0.0, 1.776, -2.831], [-1.538, 4.441, -2.831], [-3.077, 1.776, -2.831], [-1.538, 0.888, -2.204], [-3.077, -1.776, -2.204], [0.0, 3.553, -2.204], [-1.538, 0.888, -0.317], [-3.077, -1.776, -0.317], [0.0, 3.553, -0.317], [-3.077, 0.0, 0.314], [0.0, 0.0, 0.314], [-1.538, 2.664, 0.314], [-3.077, 0.0, 2.206], [0.0, 0.0, 2.206], [-1.538, 2.664, 2.206], [-1.538, 0.888, 2.831], [-3.077, -1.776, 2.831], [0.0, 3.553, 2.831], [-1.535, 0.887, 4.72], [-3.08, -1.778, 4.72], [-0.001, 3.556, 4.72], [0.0, 1.784, 5.35], [-1.546, 4.437, 5.349], [-3.071, 1.772, 5.349], [-1.55, 4.435, 7.239], [-4.616, -0.876, 7.24], [-3.067, 1.769, 7.239], [-4.616, 2.664, 7.818], [-1.54, 2.665, 7.898], [-3.077, -0.0, 7.899], [-0.002, 5.328, 9.654], [-1.54, 2.664, 9.832], [-3.077, -0.0, 9.846], [-3.13, 1.819, 10.426], [-1.476, 4.462, 10.428], [-0.013, 1.711, 10.425], [-4.609, 2.672, 12.42], [-3.074, 0.004, 12.932], [-0.766, 3.996, 14.929], [-0.776, 1.316, 14.916], [-3.09, 2.659, 14.909], [-3.083, -0.007, 16.662], [-1.548, 2.652, 17.317], [-4.616, 2.664, 17.916], [-4.618, -0.005, 19.701], [-2.31, 3.992, 19.701], [-2.31, 1.327, 19.701], [-4.619, 2.656, 21.493], [-3.072, 0.003, 22.078], [-1.537, 2.663, 22.739]]}}], "notes_on_the_results": {"notes": ["the search could add or remove atoms at the chemical potentials given, as if from a reservoir, and the interface energy includes what that gained; had the two crystals been their only source, with pure elements left over, the same cells would give 1.50 J/m², or less if those elements reacted in turn"]}, "run_times": ["structure search with the learned potential PET-MAD (73 atoms): 262 s on 16 vCPUs (Intel Xeon).", "r²SCAN relaxation in our DFT code (73 atoms): 64 s on 16 vCPUs (Intel Xeon).", "r²SCAN single point in our DFT code (73 atoms): 132 s on 16 vCPUs (Intel Xeon)."]}